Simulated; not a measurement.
{"formula": "Cs2RbCa2F7", "space_group": "I4/mmm", "property": "refractive index and optical absorption", "method": {"name": "r²SCAN by independent particles, moved to HSE06's gap, without excitons, local fields, phonons or spin–orbit coupling", "program": "dft", "known_error": "In our tests on 54 crystals with direct gaps over 1.2 eV, it missed the refractive index measured below the gap by 3% on average, while Abbe numbers were about a quarter too high, and absorption near the edge was often only half the measured."}, "notes": ["The onsets rest on HSE06's gap, which is too narrow in such halides, and leave out excitons, which lower a real edge and so take back part of that error. In our tests on five, that gap lay from 1.5 eV under the measured edge of absorption to 0.3 above it.", "The remaining notes are on the crystal's structure and ground state.", "The gap of a halide in r²SCAN is typically 25 to 35% too narrow, by our tests."], "structure": {"cell": {"a": 4.473, "c": 23.731}, "sites": [["Cs", "4e", 0, 0, 0.1862], ["Rb", "2a", 0, 0, 0], ["Ca", "4e", 0, 0, 0.4061], ["F", "2b", 0, 0, 0.5], ["F", "4e", 0, 0, 0.3114], ["F", "8g", 0, 0.5, 0.092]], "relaxed_in": "r²SCAN", "starting_structure": "a calculated one from the Alexandria database"}, "values": {"refractive_index_at_long_wavelengths": 1.48, "electronic_permittivity": 2.18, "refractive_index_at_589_nm": 1.49, "birefringence_at_long_wavelengths": 0.002, "birefringence_at_589_nm": 0.002, "abbe_number": 88, "onset_of_direct_absorption_at_1_per_μm_eV": 8.49, "onset_above_band_gap_eV": 0.2, "onset_of_direct_absorption_at_10_per_μm_eV": 9.46, "direct_absorption_at_589_nm_per_μm": 0, "efficiency_of_an_ideal_solar_cell_0.5_μm_thick_by_direct_absorption_percent": 0.0}, "ground_state": {"method": "r²SCAN", "program": "dft", "energy_above_hull_meV_per_atom": 7, "magnetic_order": "none"}, "notes_on_the_results": {"notes": ["Every transition is moved up by 1.18 eV, which makes the least direct gap 8.41 eV, as in HSE06. The band gap in HSE06 is 8.30 eV, and without phonons nothing is absorbed between the two.", "The transition across r²SCAN's least direct gap, at Γ, is forbidden or nearly so: its Kane energy 2|p|²/m is under 0.01 eV. The first transition at that point whose mean Kane energy is 1 eV or more lies 0.07 eV higher.", "The polarisations' onsets lie close together: their spread, from where one reaches 1 per μm to where all do, is 0.01 eV.", "Up to 15 eV, the mean ε₂, smoothed by 0.1 eV, has peaks of 3.1 at 11.7 eV and 4.1 at 14.4 eV."]}, "run_times": {"this_property": ["HSE06 single point with band energies (12 atoms, 25 k-points, bands at 4 k-points): 19 s on 16 vCPUs (Intel Xeon).", "r²SCAN single point with independent-particle optics (12 atoms, 100 k-points, 50-point k-mesh for the optics, 112 bands, k·p interpolation between the k-points): 83 s on 4 vCPUs (Intel Xeon).", "r²SCAN single point with independent-particle optics (12 atoms, 100 k-points, 1 k-point for the optics, 44 empty bands): 28 s on 4 vCPUs (Intel Xeon).", "Together these used 12 vCPU-minutes."]}}